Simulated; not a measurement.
{"formula": "Ga7BN8", "space_group": "Cm", "property": "lattice thermal conductivity", "of": {"temperature_K": 300}, "method": {"name": "the phonons' Boltzmann equation with three-phonon, four-phonon and isotope scattering, and wave-like tunnelling between branches, on forces from r²SCAN", "program": "The DFT code, phono3py 4.13 and FourPhonon 1.3, with our own scripts for the force constants", "known_error": "In our test of r²SCAN near 300 K on 44 crystals that are bonded in three dimensions, it lay typically 13% above single crystals' measured values and 50% above polycrystals', and one in ten was off by a factor of 2."}, "notes": ["The conductivity is the ordered model's. Scattering by disorder is left out, so the disordered alloy's may be several times lower, above all where it mixes unlike masses.", "The conductivity is a mean over directions, for the perfect lattice as it is at 0 K, whether or not that survives to this temperature.", "The force constants were fitted to the forces in 142 randomly displaced supercells, with Born charges found by perturbation theory with r²SCAN.", "The strongest bonds set the cubic forces' share, which says little of a loosely held atom.", "The carriers' medians are weighted by the heat that each mode carries, and that of the free path needn't be the product of the other two. These medians follow whichever modes still carry the heat, so more scattering can raise them.", "Branches are counted from the lowest at each wavevector.", "The phonons' mesh has 490 wavevectors, and a listed mode's share of the heat is that of all its equivalent wavevectors together. The modes nearest Γ also stand for the longer waves that the mesh misses, so their shares, and those of the lowest frequencies, depend on the mesh.", "The grains' walls are taken to scatter every phonon.", "This cell is nearly made up of copies of a smaller one, whose branches it folds together, so tunnelling's share isn't settled. In our test, on structures that a learned potential relaxed and with its forces, practically pure MgO, Si and AlN in cells of 16 to 64 atoms got 11 to 25% less conductivity than in their own cells, and up to 22% of it counted as tunnelling, against under 1%.", "Wavevectors q are in the reciprocal axes of the conventional cell.", "The remaining notes are on the crystal's structure and ground state.", "The gap in r²SCAN is typically 20 to 30% too narrow, by our tests."], "values": {"conductivity_W_per_m_K": 49, "conductivity_by_axis_W_per_m_K": {"a": 47, "b": 49, "c": 47}, "principal_conductivities_W_per_m_K": [46, 49, 53], "isotopically_pure_conductivity_W_per_m_K": 52, "conductivity_in_100_nm_grains_W_per_m_K": 18, "lattice_thermal_diffusivity_mm2_per_s": 19, "isochoric_heat_capacity_MJ_per_m3_K": 2.64, "heat_carriers": {"median_free_path_nm": 210, "median_speed_km_per_s": 4.2, "median_lifetime_ps": 40, "percent_of_heat_capacity_that_carries_half_the_heat": 0.77}, "frequency_below_which_heat_is_carried_cm-1": {"50%": 92, "90%": 189}, "percent_of_heat_by_frequency_cm-1": {"0 to 50": 17, "50 to 75": 23, "75 to 100": 15, "100 to 125": 15, "125 to 150": 11, "150 to 175": 6, "175 to 200": 6, "200 to 225": 4, "over 225": 3}, "percent_of_heat_by_branch": {"1": 24, "2": 31, "3": 25, "4": 2, "5": 1, "6": 1, "7 to 48": 15}, "modes_that_carry_the_most_heat": [{"branch": 2, "at": "q = (0, 1/7, 0)", "equivalent_wavevectors": 2, "frequency_cm-1": 35, "speed_km_per_s": 4.5, "lifetime_ps": 490, "percent_of_heat": 3.7}, {"branch": 1, "at": "q = (1/5, 0, 0)", "equivalent_wavevectors": 2, "frequency_cm-1": 40, "speed_km_per_s": 4.3, "lifetime_ps": 410, "percent_of_heat": 3.1}, {"branch": 1, "at": "q = (1/5, 1/7, −1/7)", "equivalent_wavevectors": 4, "frequency_cm-1": 46, "speed_km_per_s": 4.3, "lifetime_ps": 260, "percent_of_heat": 3.0}, {"branch": 3, "at": "q = (1/5, 0, −1/7)", "equivalent_wavevectors": 2, "frequency_cm-1": 58, "speed_km_per_s": 8.3, "lifetime_ps": 120, "percent_of_heat": 2.6}, {"branch": 3, "at": "q = (1/5, 1/7, 0)", "equivalent_wavevectors": 4, "frequency_cm-1": 92, "speed_km_per_s": 7.5, "lifetime_ps": 65, "percent_of_heat": 2.4}, {"branch": 2, "at": "q = (0, 1/7, 1/7)", "equivalent_wavevectors": 4, "frequency_cm-1": 53, "speed_km_per_s": 4.4, "lifetime_ps": 180, "percent_of_heat": 2.2}, {"branch": 3, "at": "q = (0, 0, 1/7)", "equivalent_wavevectors": 2, "frequency_cm-1": 71, "speed_km_per_s": 7.8, "lifetime_ps": 91, "percent_of_heat": 2.2}, {"branch": 3, "at": "q = (1/5, 0, 0)", "equivalent_wavevectors": 2, "frequency_cm-1": 70, "speed_km_per_s": 7.6, "lifetime_ps": 95, "percent_of_heat": 2.2}], "heat_capacity_weighted_anharmonic_linewidth_percent_of_frequency": 0.52, "cubic_forces_at_classical_thermal_displacements_percent_of_harmonic": 13, "four_phonon_percent_of_heat_carrying_phonons_scattering": 2, "tunnelling_percent_of_conductivity": null}, "structure": {"cell": {"a": 10.127, "b": 6.215, "c": 7.377, "beta": 133.1}, "sites": [["Ga", "2a", 0, 0, 0], ["Ga", "2a", 0.0972, 0, 0.6761], ["Ga", "2a", 0.5184, 0, 0.0025], ["Ga", "4b", 0.2661, 0.2506, 0.5136], ["Ga", "4b", 0.3446, 0.2446, 0.1737], ["B", "2a", 0.5934, 0, 0.6744], ["N", "2a", 0.3287, 0, 0.0038], ["N", "2a", 0.4301, 0, 0.6711], ["N", "2a", 0.792, 0, 0.9683], ["N", "2a", 0.9101, 0, 0.6752], ["N", "4b", 0.0777, 0.2775, 0.5267], ["N", "4b", 0.1548, 0.2452, 0.1754]], "relaxed_in": "r²SCAN", "starting_structure": "an ordered model of a disordered alloy, made by putting other elements into a structure from the Materials Project or the Crystallography Open Database and relaxing it with the learned potential PET-OMat"}, "ground_state": {"method": "r²SCAN", "program": "dft", "energy_above_hull_meV_per_atom": 136, "magnetic_order": "none"}, "notes_on_the_results": {"notes": ["The direction of the lowest principal value lies 23° from c.", "The conductivity would be 2% higher without four-phonon scattering, and 1% lower in the relaxation-time approximation.", "Our own correction for the longest sound waves, which phono3py's mesh samples poorly, gives 16% of the conductivity.", "A separate calculation of its harmonic spectrum, by frozen waves, found no imaginary mode at its own wavevectors."]}, "run_times": {"this_property": ["Drawing of randomly displaced supercells: 2 s on 4 vCPUs (AMD EPYC).", "r²SCAN single point, 92 runs: from 6 s (80 atoms, 4 k-points) to 15 s (48 atoms, 18 k-points) on 16 vCPUs (AMD EPYC), summing to 15 min.", "r²SCAN single point, 54 runs: from 9 s (48 atoms, 4 k-points) to 20 s (48 atoms, 2×2×2 k-mesh) on 4 vCPUs (AMD EPYC), summing to 13 min.", "r²SCAN DFPT permittivity and Born charges with their ground state (16 atoms, 100 k-points, 100-point k-mesh for the density and further k-points of its own for the field's response): 20 s on 16 vCPUs (AMD EPYC).", "phono3py and FourPhonon, phonon Boltzmann transport with three-phonon scattering and randomly sampled four-phonon processes, after a fit of force constants to given forces (16 atoms, 490 three-phonon q-points): 9.2 min on 16 vCPUs (Intel Xeon).", "Together these used 7.3 vCPU-hours."]}}